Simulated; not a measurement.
{"formula": "ScPdSb", "space_group": "F-43m", "property": "phonon spectrum", "method": {"name": "harmonic phonons by finite displacements in r²SCAN", "program": "The DFT code for the forces and phonopy 4.13 for the interpolation, with our own scripts for the force constants and sums", "known_error": "In our tests of r²SCAN on insulators without moments, the highest optical frequency at Γ, without any longitudinal shift, was typically 1.3% from the measured one (91 crystals) and the entropy at 298 K 1.2% (62), with nine in ten within about 6 and 4%, but one soft polar mode was 30% too low."}, "notes": ["The force constants are from frozen waves at 8 distinct wavevectors, on a superlattice that is at least 17 Å across.", "The LO–TO splitting is from Born charges and ε∞ found by perturbation theory with r²SCAN.", "The optical frequencies at Γ are without the shift of the longitudinal modes.", "The sums over the modes are given whether or not the crystal survives to each temperature, and leave out anharmonicity and thermal expansion.", "An instability between the calculated wavevectors could be missed, as could a weak one to a uniform strain.", "The Debye temperature is that of a Debye spectrum with the same mean frequency, and can lie far from the usual one, which rests on the sound waves.", "The dispersion's lines are in the reciprocal axes of the conventional cell, and run from Γ up to the wave that doubles the primitive cell. A point with * is interpolated, which is least sure for the lowest branches, and can make a real mode imaginary. At ζ = 0 the longitudinal modes have their shift for that direction.", "The values leave out spin–orbit coupling."], "caution": "The crystal's structure or ground state is in some doubt; see the notes after the results.", "structure": {"cell": {"a": 6.342}, "sites": [["Sc", "4a", 0, 0, 0], ["Pd", "4c", 0.25, 0.25, 0.25], ["Sb", "4b", 0.5, 0.5, 0.5]], "relaxed_in": "r²SCAN", "starting_structure": "a calculated one from the Materials Project"}, "values": {"has_imaginary_modes": false, "highest_frequency_cm-1": 250, "optical_frequencies_at_gamma_cm-1": [168, 168, 168, 213, 213, 213], "highest_longitudinal_frequency_at_gamma_cm-1": 230, "frequencies_at_zone_boundary_cm-1": {"L": [80, 80, 128, 160, 160, 165, 207, 207, 250], "X": [100, 100, 128, 145, 145, 146, 226, 226, 231]}, "dispersion_cm-1": {"(ζ, 0, 0)": {"ζ = 0": [0, 0, 0, 168, 168, 171, 213, 213, 230], "ζ = 1/4*": [36, 36, 61, 166, 166, 168, 217, 217, 227], "ζ = 1/2": [67, 67, 109, 157, 159, 159, 222, 222, 223], "ζ = 3/4*": [90, 90, 133, 144, 150, 150, 224, 224, 226], "ζ = 1": [100, 100, 128, 145, 145, 146, 226, 226, 231]}, "(ζ, ζ, 0)": {"ζ = 0": [0, 0, 0, 168, 168, 171, 213, 213, 230], "ζ = 1/4*": [43, 51, 85, 161, 167, 168, 207, 220, 236], "ζ = 1/2": [79, 92, 123, 143, 161, 171, 205, 221, 239], "ζ = 3/4*": [97, 108, 125, 132, 149, 167, 218, 221, 236], "ζ = 1": [100, 100, 128, 145, 145, 146, 226, 226, 231]}, "(ζ, ζ, ζ)": {"ζ = 0": [0, 0, 0, 168, 168, 171, 213, 213, 230], "ζ = 1/8*": [28, 28, 57, 168, 168, 168, 212, 212, 235], "ζ = 1/4": [54, 54, 102, 162, 166, 166, 210, 210, 243], "ζ = 3/8*": [73, 73, 125, 161, 162, 162, 208, 208, 249], "ζ = 1/2": [80, 80, 128, 160, 160, 165, 207, 207, 250]}}, "density_of_states": {"bin_width_cm-1": 20, "percent_of_modes": [0, 1, 2, 5, 12, 6, 13, 15, 14, 0, 16, 14, 3]}, "mean_frequency_cm-1": 158, "mean_frequency_by_element_cm-1": {"Sc": 206, "Pd": 132, "Sb": 137}, "debye_temperature_of_the_mean_frequency_K": 304, "widest_gap_cm-1": 28, "branch_groups": [{"branches": 6, "range_cm-1": [0, 175], "kinetic_energy_percent": {"Sb": 46, "Pd": 45}}, {"branches": 3, "range_cm-1": [203, 250], "kinetic_energy_percent": {"Sc": 81, "Pd": 10}}], "zero_point_energy_meV_per_atom": 29.4, "vibrational_free_energy_meV_per_atom": {"50 K": 29, "100 K": 25, "200 K": 6, "298 K": -24, "600 K": -160, "1000 K": -400}, "vibrational_entropy_J_per_K_mol_atoms": {"50 K": 3.1, "100 K": 11.3, "200 K": 24.9, "298 K": 34.1, "600 K": 51.1, "1000 K": 63.7}, "isochoric_heat_capacity_J_per_K_mol_atoms": {"50 K": 7.1, "100 K": 16.4, "200 K": 22.2, "298 K": 23.6, "600 K": 24.6, "1000 K": 24.8}, "isochoric_specific_heat_at_298_K_J_per_g_K": 0.26, "mean_on_site_force_constant_N_per_m": {"Sc": 117, "Pd": 122, "Sb": 147}, "rms_displacement_along_one_axis_at_298_K_Å": {"Sc": 0.078, "Pd": 0.08, "Sb": 0.073}, "rms_displacement_along_one_axis_at_0_K_Å": {"Sc": 0.045, "Pd": 0.037, "Sb": 0.034}}, "ground_state": {"method": "r²SCAN", "program": "dft", "energy_above_hull_meV_per_atom": 0, "magnetic_order": "none"}, "notes_on_the_results": {"notes": ["The zone's boundary is listed only where a wave doubles the cell. The softest mode there has 55% of its kinetic energy on Pd and 38% on Sb, and moves the atoms mostly across the wavevector. Pd moves furthest.", "The remaining notes are on the crystal's structure and ground state.", "Without spin–orbit coupling, a narrow gap in r²SCAN of a compound of Sb, Te, Hg or Tl can be too wide as well as too narrow."]}, "run_times": {"this_property": ["r²SCAN single point, 3 runs (3 atoms, 1,024 k-points): 9 to 31 s each on 4 vCPUs (AMD EPYC), summing to 68 s.", "r²SCAN single point, 21 runs: from 17 s (6 atoms, 512 k-points) to 66 s (12 atoms, 256 k-points) on 16 vCPUs, summing to 11 min.", "r²SCAN DFPT permittivity and Born charges with their ground state (3 atoms, 7×7×7 k-mesh, further k-points of its own for the field's response): 20 s on 4 vCPUs (AMD EPYC).", "phonopy, phonon spectrum and thermal properties from given force constants (3 atoms): 2 s on 4 vCPUs (AMD EPYC).", "phonopy, phonon density of states from given force constants (3 atoms): 2 s on 4 vCPUs (AMD EPYC).", "phonopy, phonon dispersion from given force constants (3 atoms): 1 s on 4 vCPUs (AMD EPYC).", "Together these used 3.0 vCPU-hours."]}}